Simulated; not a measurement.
{"formula": "La4SiBiN", "space_group": "Cmcm", "property": "a calculation that gave no result", "of": {"calculation": "magnetocrystalline anisotropy", "settings": {"functional": "r2SCAN", "self-consistent": false}}, "method": {"name": "magnetocrystalline anisotropy, for the crystal as relaxed in r²SCAN+rVV10", "program": "dft"}, "notes": ["The remaining notes are on the crystal's structure and ground state.", "r²SCAN+rVV10 can give a metal moments that are too large, or that the real one lacks, and can choose the wrong order."], "structure": {"cell": {"a": 6.81, "b": 17.468, "c": 6.803}, "sites": [["La", "4c", 0, 0.0646, 0.25], ["La", "4c", 0, 0.4158, 0.25], ["La", "8d", 0.25, 0.25, 0], ["Si", "4c", 0, 0.8852, 0.25], ["Bi", "4c", 0, 0.6081, 0.25], ["N", "4c", 0, 0.2794, 0.25]], "relaxed_in": "r²SCAN+rVV10", "starting_structure": "a calculated one from the Alexandria database"}, "ground_state": {"method": "r²SCAN+rVV10", "program": "dft", "energy_above_hull_meV_per_atom": 88, "magnetic_order": "ferromagnetic"}, "notes_on_the_results": {"notes": ["The anisotropy is not settled, since the spins' response to spin–orbit coupling could not be solved."]}, "run_times": {"this_calculation": ["r²SCAN single point with force-theorem magnetic anisotropy, stopped by an error (14 atoms, 162 k-points, spin-polarised): 3.0 min on 16 vCPUs (Intel Xeon)."]}}